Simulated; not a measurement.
{"formula": "Ca2YRhO6", "space_group": "P2_1/c", "property": "plasma frequency and Fermi velocity", "method": {"name": "r²SCAN", "program": "The DFT code and BoltzTraP2 26.3.1", "known_error": "In our tests on 28 metals, its plasma frequencies missed the measured ones by 13% in the median and were mostly too high, most of all in the magnets Fe and FeSn, at 1.7 and 2.6 times the measured."}, "notes": ["BoltzTraP2 interpolated the bands from 237 irreducible k-points. The sums over the Fermi surface are at 300 K, without spin–orbit coupling. The plasma frequency is Drude's, unscreened. All electrons are taken to have one mean free path λ, which isn't calculated. Correlations that make electrons heavier are left out.", "These are the figures of the magnetic order that is given, and can change much with that order.", "The remaining notes are on the crystal's structure and ground state.", "Without a U, r²SCAN can turn an insulating oxide or halide with moments into a metal.", "r²SCAN can give a metal moments that are too large, or that the real one lacks, and can choose the wrong order."], "caution": "The crystal's structure or ground state is in some doubt; see the notes after the results.", "values": {"plasma_frequency_eV": 1.42, "rms_fermi_velocity_1e5_m_per_s": 1.58, "resistivity_times_mean_free_path_1e-16_ohm_m2": 42.2, "lowest_plasma_frequency_eV": 1.27, "highest_plasma_frequency_eV": 1.52, "resistivity_times_mean_free_path_along_best_axis_1e-16_ohm_m2": 37.2, "resistivity_times_mean_free_path_along_worst_axis_1e-16_ohm_m2": 51.3, "spin_polarisation_of_current_percent": -100}, "structure": {"cell": {"a": 5.536, "b": 5.76, "c": 9.624, "beta": 124.31}, "sites": [["Ca", "4e", 0.2676, 0.0584, 0.7495], ["Y", "2a", 0, 0, 0], ["Rh", "2d", 0.5, 0, 0.5], ["O", "4e", 0.1588, 0.0421, 0.2684], ["O", "4e", 0.27, 0.687, 0.0546], ["O", "4e", 0.3821, 0.2175, 0.062]], "relaxed_in": "r²SCAN", "starting_structure": "a calculated one from the Alexandria database"}, "ground_state": {"method": "r²SCAN", "program": "dft", "energy_above_hull_meV_per_atom": 52, "magnetic_order": "ferromagnetic"}, "notes_on_the_results": {"notes": ["The plasma frequency is 1.52 eV along b, 1.47 at 6° from c and 1.27 at 6° from the normal to the bc plane, with a root mean square of 1.42.", "The resistivity times λ is 37.2 × 10⁻¹⁶ Ω m² along b, 40.4 at 5° from c and 51.3 at 5° from the normal to the bc plane, with a harmonic mean of 42.2.", "The mean plasma frequency is 0.00 eV for the majority spin and 1.42 eV for the minority spin, which add in squares. In these sums the two spins have 0.00 and 0.39 states per eV and atom. With one relaxation time, the current's spin polarisation is 100%, in favour of the minority spin.", "The remaining notes are on the crystal's structure and ground state.", "The ground state leaves out spin–orbit coupling, which is strong on Rh, and can change or remove the moments, and with them the order and any gap."]}, "run_times": {"this_property": ["r²SCAN single point with band energies, 3 runs (20 atoms, 400 k-points, spin-polarised): from 56 s (bands at 88 k-points) to 82 s (bands at 320 k-points) on 16 vCPUs (AMD EPYC), summing to 3.2 min.", "BoltzTraP2, band interpolation and Boltzmann transport, 2 runs (20 atoms, 6 bands): 3 s (88 irreducible k-points) and 4 s (237 irreducible k-points) on 4 vCPUs (Intel Xeon).", "Together these used 52 vCPU-minutes."]}}